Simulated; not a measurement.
{"formula": "KAg3Mg4F12", "space_group": "Im-3", "property": "orbital make-up of the electronic states", "method": {"name": "r²SCAN, with Löwdin's projections of the states", "program": "our DFT code", "known_error": "In our tests on 61 crystals, our DFT code and VASP agreed within 0.05 eV on a centre and 1 point on a share nine times in ten, but another choice of orbitals often changes a share by 10 to 60% of itself, and typically moves a centre by 0.1 eV, or by 0.3 for an early metal's d and 0.7 for a metal's p."}, "notes": ["Our DFT code projects the states on free atoms' orbitals, made orthogonal by Löwdin's method, and our own script averages over energy, so counts and shares are approximate.", "A shell's centre is the mean energy of the middle 80% of its filled states, over all its element's atoms, and its marks are the means around their 10% and 90% points. Its count includes its share of the bonds, so a formally empty shell has one too.", "What a shell has below the lowest energy that is counted, as in the 2s bands of N, O and F, is left out, so its count can be short.", "Energies are from the valence-band top, and states are counted down to −12 eV, or −17 for K 3p. A shell may have gaps between its marks, so its centre is a mean and needn't be a level. Weight in a distant band can pull a mark far out, and the centre too.", "The shares of the highest filled and the lowest empty state are means over any states that are degenerate with them. Those within 0.3 eV can differ, since a flatter band nearby can outweigh that state.", "The remaining notes are on the crystal's structure and ground state.", "r²SCAN puts Cu's and Ag's filled d levels too high, so such a compound's gap is typically 1 to 2 eV too narrow, and can close."], "caution": "Some of these results are doubtful; see the notes after them.", "values": {"filled_shells": {"K 3p": {"electrons_per_atom": 6.0, "centre_eV": -11.32, "lower_mark_eV": -11.3, "upper_mark_eV": -11.3}, "Ag 4d": {"electrons_per_atom": 10.0, "centre_eV": -0.69, "lower_mark_eV": -2.2, "upper_mark_eV": -0.1}, "F 2p": {"electrons_per_atom": 5.8, "centre_eV": -3.64, "lower_mark_eV": -4.9, "upper_mark_eV": -2.4}}, "shares_within_0.3_eV_of_the_valence_band_top_percent": {"Ag 4d": 80, "F 2p": 19, "the rest": 1}, "shares_within_0.3_eV_of_the_conduction_band_bottom_percent": {"F 2p": 5, "Ag 4d": 1, "the rest": 94}, "shares_of_the_highest_filled_state_percent": {"Ag 4d": 80, "F 2p": 20, "the rest": 1}, "shares_of_the_lowest_empty_state_percent": {"F 2p": 3, "Ag 4d": 1, "the rest": 96}}, "structure": {"cell": {"a": 7.848}, "sites": [["K", "2a", 0, 0, 0], ["Ag", "6b", 0, 0.5, 0.5], ["Mg", "8c", 0.25, 0.25, 0.25], ["F", "24g", 0, 0.2214, 0.2755]], "relaxed_in": "r²SCAN", "starting_structure": "a calculated one from the Alexandria database"}, "ground_state": {"method": "r²SCAN", "program": "our DFT code", "energy_above_hull_meV_per_atom": 2, "magnetic_order": "none"}, "notes_on_the_results": {"notes": ["The highest energy at which K 3p holds most of the states is −11.30 eV, and the next band begins 5.25 eV above that.", "The rest of the states lies in shells that aren't named, such as most elements' outer s, or in no orbital, as between the atoms. At the conduction-band bottom it is so large that the named shells are a poor description. Most metals' empty p shells aren't projected on, so their neighbours' counts and shares take in part of that weight."]}, "run_times": {"this_property": ["Our DFT code, r²SCAN single point with density of states (20 atoms, 5×5×5 k-mesh, 10×10×10 k-mesh for the density of states): 18 s on 16 vCPUs (Intel Xeon)."]}}